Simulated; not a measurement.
{"formula": "RhGa3", "space_group": "P4_2/mnm", "property": "pair of antisites", "of": {"defect": "Ga and Rh on each other's sites", "charge": 0}, "method": {"name": "r²SCAN supercell, relaxed in a fixed cell", "program": "dft", "known_error": "It wasn't checked against measurement; in our tests larger cells changed it by up to 0.52 eV, and may change it by more where the two atoms aren't neighbours or leave their sites."}, "notes": ["Two nearby atoms of unlike elements, from among Ga and Rh, were exchanged in a supercell of 64 atoms that repeats every 11.3 Å, and all atoms were relaxed in the fixed cell.", "An element's sites are numbered in the order in which the structure lists them."], "values": {"energy_to_exchange_two_nearby_atoms_eV": 0.97}, "structure": {"cell": {"a": 6.482, "c": 6.58}, "sites": [["Rh", "4f", 0.1597, 0.1597, 0], ["Ga", "4c", 0, 0.5, 0], ["Ga", "8j", 0.357, 0.357, 0.2489]], "relaxed_in": "r²SCAN", "starting_structure": "a calculated one from the Materials Project"}, "ground_state": {"method": "r²SCAN", "program": "dft", "energy_above_hull_meV_per_atom": 16, "magnetic_order": "none"}, "notes_on_the_results": {"notes": ["The cheapest pair is Ga2–Rh (2.44 Å), whose exchange takes 0.97 eV.", "The mean distance to the atoms that were nearest to each site goes from 2.55 to 2.85 Å with Rh on Ga2's site (2 Ga and 2 Rh, which end at 2.58 to 3.07 Å) and from 2.50 to 2.75 Å with Ga on Rh's site (7 Ga and 1 Rh, which end at 2.56 to 2.98 Å). The distances that shorten by 0.4 Å or more, to under 3.6 Å, are 1 Ga–Rh from 3.28 to 2.51 Å, 2 Ga–Rh from 2.98 to 2.55 Å, 2 Ga–Ga from 3.30 to 2.71 Å, 2 Ga–Ga from 4.09 to 2.76 Å, 1 Ga–Ga from 4.20 to 2.83 Å, 2 Ga–Rh from 3.53 to 3.11 Å and 5 more, which may include new bonds. In all, 7 Ga move by 0.7 to 1.0 Å.", "The swap is set against the supercell relaxed without it, which lies 0.19 eV under the undistorted crystal. One Ga lies 6.0 Å away, about as far as the supercell reaches, yet its bond to one Rh, which is 5.6 Å from the defect, goes from 2.57 to 2.73 Å. So the distortion may be that of the defect and its copies together, and a lone one's may differ. A learned potential (PET-OMat) finds the crystal itself ready to distort, as DFT does, so DFT started from the undistorted crystal. Other minima weren't looked for, and one may be lower. Also relaxed: Ga2–Rh (2.57 Å), 0.03 eV higher; Ga1–Rh (2.44 Å), 0.75 eV higher. Part of that comparison is only on the relaxation's coarser k-points.", "The remaining notes are on the crystal's structure and ground state.", "Another structure of this formula, in space group Cmcm, lies 16 meV per atom below the crystal."]}, "run_times": {"this_property": ["The learned potential PET-OMat, relaxations of a supercell with an antisite pair (64 atoms, 3 defect positions): 64 s on 16 vCPUs (AMD EPYC).", "r²SCAN relaxation in a fixed cell, 4 runs (64 atoms, 16 k-points): from 1.9 min (12 steps) to 4.8 min (15 steps) on 16 vCPUs (AMD EPYC), summing to 11 min.", "r²SCAN single point, 10 runs: from 13 s (16 atoms, 500 k-points) to 5.3 min (64 atoms, 5×5×5 k-mesh) on 16 vCPUs (AMD EPYC), summing to 20 min.", "r²SCAN single point (16 atoms, 64 k-points): 12 s on 4 vCPUs (AMD EPYC).", "Together these used 8.7 vCPU-hours.", "Its runs, timed or not, include those on the perfect crystal."]}}